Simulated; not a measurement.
{"material": "amorphous La₀.₆Tm₀.₄O₁.₅ on 4H-SiC", "family": "amorphous insulators on GaN and silicon carbide", "design": {"channel": "4H-SiC", "host": "La", "guest": "Tm", "share": 0.4, "nitrogen": 0}, "what": "one periodic stack of amorphous La₀.₆Tm₀.₄O₁.₅ and 4H-SiC(0001), with two interfaces", "formula": "La20Tm14C120H24O63Si120", "method": "Quenched from the melt with the learned potential PET-MAD, and partly relaxed in r²SCAN (our DFT code) with the channel's inner planes held. The barriers use this stack's line-up, HSE06 edges for the channel, and dielectric-dependent PBE0 edges for the vibrating glass. The channel is two mirrored halves, whose backs are capped with hydrogen and face each other across a gap.", "check_against_measurements": {"summary": "Barriers for holes were compared with 18 photoemission values from three groups, mostly of simple oxides on GaN. A change of insulator within one group's values was 0.63 eV off, against 1.03 eV for predicting no change, but among the metal oxides alone it was hardly better than predicting no change. Barriers for electrons failed the same check (1.6 eV off, no better than no change), and oxynitrides, the interface's own dipole and the other properties are unchecked.", "properties": {"barrier for holes": {"bar": "missed, with an error in a change of 0.63 eV, where 0.5 was allowed and predicting no change gives 1.03", "least_change_taken_as_resolved": "0.65 eV"}}, "failed": {"barrier for electrons": "an error in a change of 1.63 eV, against a bar of 0.50 and 1.60 for predicting no change"}}, "known_limit": "Against 12 measured cases on GaN and SiC, ten of this method's conduction edges were within about 0.8 eV, as often high as low. MgO's was about 3 eV too low, and that of an oxide of Al and Ti 1.5 eV too high. So a change in the barrier for electrons between insulators was no better than predicting none. Where our DFT code holds a lanthanide's 4f shell in the core, it uses pslibrary's PAW files with an added f projector. That projector was set by agreement with VASP, so a repeat in VASP isn't wholly independent.", "caveats": ["The learned potential treated Tm as Lu. DFT has Tm with its 4f shell in the core, so the edges leave out any 4f levels.", "By our own rule, a cell is partly crystallised if its cations' strongest Bragg peak is over half a perfect crystal's. Glassy ones have 0.15 to 0.4 of it, and some lie between.", "The hybrid's gaps of these glasses can miss those of real films by about 2 eV either way. Silica's is 9.9 eV against a measured 8.9 (Afanas'ev and Stesmans, 2000), and MgO's barriers on GaN are 2.3 eV for holes and 0.1 for electrons, against a measured 1.2 and 2.8 (Supardan and colleagues, 2019)."], "quench_ps": 14.1, "partly_crystallised": false, "strongest_bragg_peak_of_the_cations": 0.248, "barriers_ev": {"electrons": -0.533, "holes": 2.777}, "r2scan_gap_at_one_k_point_ev": 1.367, "largest_force_left_ev_angstrom": 0.515, "structure_from_learned_potential": {"lattice_angstrom": [[9.228, 5.328, 0.0], [-9.228, 5.328, 0.0], [0.0, 0.0, 45.67]], "sites_fractional": [["Si", 0.9977, 0.5023, 0.6023], ["Si", 0.167, 0.8392, 0.6009], ["Si", 0.0027, 0.0043, 0.6001], ["Si", 0.1649, 0.3396, 0.6008], ["Si", 0.3287, 0.6696, 0.6016], ["Si", 0.3352, 0.1708, 0.5982], ["Si", 0.4957, 0.501, 0.6005], ["Si", 0.6648, 0.8315, 0.5998], ["Si", 0.5017, 0.999, 0.5987], ["Si", 0.6653, 0.3299, 0.6], ["Si", 0.8297, 0.6665, 0.6021], ["Si", 0.8324, 0.1638, 0.6002], ["C", 0.1632, 0.6689, 0.5872], ["C", 0.3346, 0.0023, 0.5859], ["C", 0.1672, 0.1714, 0.5862], ["C", 0.3311, 0.5039, 0.5868], ["C", 0.4982, 0.8313, 0.586], ["C", 0.5017, 0.3365, 0.5859], ["C", 0.6651, 0.6658, 0.5865], ["C", 0.8333, 0.9985, 0.5863], ["C", 0.6673, 0.166, 0.5857], ["C", 0.8314, 0.5006, 0.5876], ["C", 0.9976, 0.8341, 0.5873], ["C", 0.9973, 0.3354, 0.587], ["Si", 0.1658, 0.6667, 0.5456], ["Si", 0.3334, 0.0, 0.5448], ["Si", 0.1665, 0.1677, 0.5449], ["Si", 0.3328, 0.5009, 0.5454], ["Si", 0.4994, 0.8323, 0.5449], ["Si", 0.5006, 0.3342, 0.5448], ["Si", 0.6666, 0.6663, 0.5452], ["Si", 0.8334, 0.9996, 0.545], ["Si", 0.667, 0.1667, 0.5447], ["Si", 0.8332, 0.5004, 0.5457], ["Si", 0.9991, 0.833, 0.5455], ["Si", 0.9996, 0.3341, 0.5455], ["C", 0.1667, 0.5, 0.5312], ["C", 0.3333, 0.8333, 0.5312], ["C", 0.1667, 1.0, 0.5312], ["C", 0.3333, 0.3333, 0.5312], ["C", 0.5, 0.6667, 0.5312], ["C", 0.5, 0.1667, 0.5312], ["C", 0.6667, 0.5, 0.5312], ["C", 0.8333, 0.8333, 0.5312], ["C", 0.6667, 1.0, 0.5312], ["C", 0.8333, 0.3333, 0.5312], ["C", 0.0, 0.6667, 0.5312], ["C", 0.0, 0.1667, 0.5312], ["Si", 0.1667, 0.5, 0.4898], ["Si", 0.3333, 0.8333, 0.4898], ["Si", 0.1667, 1.0, 0.4898], ["Si", 0.3333, 0.3333, 0.4898], ["Si", 0.5, 0.6667, 0.4898], ["Si", 0.5, 0.1667, 0.4898], ["Si", 0.6667, 0.5, 0.4898], ["Si", 0.8333, 0.8333, 0.4898], ["Si", 0.6667, 1.0, 0.4898], ["Si", 0.8333, 0.3333, 0.4898], ["Si", 0.0, 0.6667, 0.4898], ["Si", 0.0, 0.1667, 0.4898], ["C", 0.1667, 0.6667, 0.476], ["C", 0.3333, 0.0, 0.476], ["C", 0.1667, 0.1667, 0.476], ["C", 0.3333, 0.5, 0.476], ["C", 0.5, 0.8333, 0.476], ["C", 0.5, 0.3333, 0.476], ["C", 0.6667, 0.6667, 0.476], ["C", 0.8333, 0.0, 0.476], ["C", 0.6667, 0.1667, 0.476], ["C", 0.8333, 0.5, 0.476], ["C", 0.0, 0.8333, 0.476], ["C", 0.0, 0.3333, 0.476], ["Si", 0.1667, 0.6667, 0.4346], ["Si", 0.3333, 0.0, 0.4346], ["Si", 0.1667, 0.1667, 0.4346], ["Si", 0.3333, 0.5, 0.4346], ["Si", 0.5, 0.8333, 0.4346], ["Si", 0.5, 0.3333, 0.4346], ["Si", 0.6667, 0.6667, 0.4346], ["Si", 0.8333, 0.0, 0.4346], ["Si", 0.6667, 0.1667, 0.4346], ["Si", 0.8333, 0.5, 0.4346], ["Si", 0.0, 0.8333, 0.4346], ["Si", 0.0, 0.3333, 0.4346], ["C", 1.0, 0.5, 0.421], ["C", 0.1667, 0.8333, 0.421], ["C", 0.0, 0.0, 0.421], ["C", 0.1667, 0.3333, 0.421], ["C", 0.3333, 0.6667, 0.421], ["C", 0.3333, 0.1667, 0.421], ["C", 0.5, 0.5, 0.421], ["C", 0.6667, 0.8333, 0.421], ["C", 0.5, 1.0, 0.421], ["C", 0.6667, 0.3333, 0.421], ["C", 0.8333, 0.6667, 0.421], ["C", 0.8333, 0.1667, 0.421], ["Si", 1.0, 0.5, 0.3795], ["Si", 0.1667, 0.8333, 0.3795], ["Si", 0.0, 0.0, 0.3795], ["Si", 0.1667, 0.3333, 0.3795], ["Si", 0.3333, 0.6667, 0.3795], ["Si", 0.3333, 0.1667, 0.3795], ["Si", 0.5, 0.5, 0.3795], ["Si", 0.6667, 0.8333, 0.3795], ["Si", 0.5, 1.0, 0.3795], ["Si", 0.6667, 0.3333, 0.3795], ["Si", 0.8333, 0.6667, 0.3795], ["Si", 0.8333, 0.1667, 0.3795], ["C", 0.1667, 0.6667, 0.3657], ["C", 0.3333, 0.0, 0.3657], ["C", 0.1667, 0.1667, 0.3657], ["C", 0.3333, 0.5, 0.3657], ["C", 0.5, 0.8333, 0.3657], ["C", 0.5, 0.3333, 0.3657], ["C", 0.6667, 0.6667, 0.3657], ["C", 0.8333, 0.0, 0.3657], ["C", 0.6667, 0.1667, 0.3657], ["C", 0.8333, 0.5, 0.3657], ["C", 0.0, 0.8333, 0.3657], ["C", 0.0, 0.3333, 0.3657], ["H", 0.1667, 0.6667, 0.3423], ["H", 0.3333, 0.0, 0.3423], ["H", 0.1667, 0.1667, 0.3423], ["H", 0.3333, 0.5, 0.3423], ["H", 0.5, 0.8333, 0.3423], ["H", 0.5, 0.3333, 0.3423], ["H", 0.6667, 0.6667, 0.3423], ["H", 0.8333, 0.0, 0.3423], ["H", 0.6667, 0.1667, 0.3423], ["H", 0.8333, 0.5, 0.3423], ["H", 0.0, 0.8333, 0.3423], ["H", 0.0, 0.3333, 0.3423], ["Si", 0.9995, 0.5046, 0.9996], ["Si", 0.1728, 0.838, 0.9989], ["Si", 0.0035, 0.0021, 0.9993], ["Si", 0.1677, 0.3354, 0.9999], ["Si", 0.3355, 0.6685, 0.0007], ["Si", 0.3387, 0.1711, 0.9981], ["Si", 0.5008, 0.5048, 0.0003], ["Si", 0.6678, 0.8345, 0.0009], ["Si", 0.5082, 0.0031, 0.0014], ["Si", 0.6665, 0.3369, 0.0012], ["Si", 0.8302, 0.6671, 1.0], ["Si", 0.8351, 0.1774, 0.0018], ["C", 0.1678, 0.6696, 0.0132], ["C", 0.3381, 0.0045, 0.0129], ["C", 0.1699, 0.1684, 0.0127], ["C", 0.3332, 0.501, 0.014], ["C", 0.5018, 0.8338, 0.0147], ["C", 0.4997, 0.3366, 0.0136], ["C", 0.667, 0.669, 0.0146], ["C", 0.8363, 0.0055, 0.0127], ["C", 0.6684, 0.1719, 0.0154], ["C", 0.8341, 0.5027, 0.0141], ["C", 0.0021, 0.8348, 0.0127], ["C", 0.004, 0.3401, 0.0141], ["Si", 0.1666, 0.6671, 0.0549], ["Si", 0.3339, 0.001, 0.0547], ["Si", 0.1675, 0.1668, 0.0546], ["Si", 0.3332, 0.5, 0.0552], ["Si", 0.5001, 0.833, 0.0556], ["Si", 0.4994, 0.3335, 0.055], ["Si", 0.6666, 0.6668, 0.0554], ["Si", 0.8341, 0.0009, 0.0548], ["Si", 0.6668, 0.1676, 0.0559], ["Si", 0.8337, 0.5006, 0.0552], ["Si", 0.0005, 0.8336, 0.0546], ["Si", 0.001, 0.335, 0.0553], ["C", 0.1667, 0.5, 0.0688], ["C", 0.3333, 0.8333, 0.0688], ["C", 0.1667, 1.0, 0.0688], ["C", 0.3333, 0.3333, 0.0688], ["C", 0.5, 0.6667, 0.0688], ["C", 0.5, 0.1667, 0.0688], ["C", 0.6667, 0.5, 0.0688], ["C", 0.8333, 0.8333, 0.0688], ["C", 0.6667, 1.0, 0.0688], ["C", 0.8333, 0.3333, 0.0688], ["C", 0.0, 0.6667, 0.0688], ["C", 0.0, 0.1667, 0.0688], ["Si", 0.1667, 0.5, 0.1103], ["Si", 0.3333, 0.8333, 0.1103], ["Si", 0.1667, 1.0, 0.1103], ["Si", 0.3333, 0.3333, 0.1103], ["Si", 0.5, 0.6667, 0.1103], ["Si", 0.5, 0.1667, 0.1103], ["Si", 0.6667, 0.5, 0.1103], ["Si", 0.8333, 0.8333, 0.1103], ["Si", 0.6667, 1.0, 0.1103], ["Si", 0.8333, 0.3333, 0.1103], ["Si", 0.0, 0.6667, 0.1103], ["Si", 0.0, 0.1667, 0.1103], ["C", 0.1667, 0.6667, 0.1241], ["C", 0.3333, 0.0, 0.1241], ["C", 0.1667, 0.1667, 0.1241], ["C", 0.3333, 0.5, 0.1241], ["C", 0.5, 0.8333, 0.1241], ["C", 0.5, 0.3333, 0.1241], ["C", 0.6667, 0.6667, 0.1241], ["C", 0.8333, 0.0, 0.1241], ["C", 0.6667, 0.1667, 0.1241], ["C", 0.8333, 0.5, 0.1241], ["C", 0.0, 0.8333, 0.1241], ["C", 0.0, 0.3333, 0.1241], ["Si", 0.1667, 0.6667, 0.1654], ["Si", 0.3333, 0.0, 0.1654], ["Si", 0.1667, 0.1667, 0.1654], ["Si", 0.3333, 0.5, 0.1654], ["Si", 0.5, 0.8333, 0.1654], ["Si", 0.5, 0.3333, 0.1654], ["Si", 0.6667, 0.6667, 0.1654], ["Si", 0.8333, 0.0, 0.1654], ["Si", 0.6667, 0.1667, 0.1654], ["Si", 0.8333, 0.5, 0.1654], ["Si", 0.0, 0.8333, 0.1654], ["Si", 0.0, 0.3333, 0.1654], ["C", 1.0, 0.5, 0.1791], ["C", 0.1667, 0.8333, 0.1791], ["C", 0.0, 0.0, 0.1791], ["C", 0.1667, 0.3333, 0.1791], ["C", 0.3333, 0.6667, 0.1791], ["C", 0.3333, 0.1667, 0.1791], ["C", 0.5, 0.5, 0.1791], ["C", 0.6667, 0.8333, 0.1791], ["C", 0.5, 1.0, 0.1791], ["C", 0.6667, 0.3333, 0.1791], ["C", 0.8333, 0.6667, 0.1791], ["C", 0.8333, 0.1667, 0.1791], ["Si", 1.0, 0.5, 0.2205], ["Si", 0.1667, 0.8333, 0.2205], ["Si", 0.0, 0.0, 0.2205], ["Si", 0.1667, 0.3333, 0.2205], ["Si", 0.3333, 0.6667, 0.2205], ["Si", 0.3333, 0.1667, 0.2205], ["Si", 0.5, 0.5, 0.2205], ["Si", 0.6667, 0.8333, 0.2205], ["Si", 0.5, 1.0, 0.2205], ["Si", 0.6667, 0.3333, 0.2205], ["Si", 0.8333, 0.6667, 0.2205], ["Si", 0.8333, 0.1667, 0.2205], ["C", 0.1667, 0.6667, 0.2343], ["C", 0.3333, 0.0, 0.2343], ["C", 0.1667, 0.1667, 0.2343], ["C", 0.3333, 0.5, 0.2343], ["C", 0.5, 0.8333, 0.2343], ["C", 0.5, 0.3333, 0.2343], ["C", 0.6667, 0.6667, 0.2343], ["C", 0.8333, 0.0, 0.2343], ["C", 0.6667, 0.1667, 0.2343], ["C", 0.8333, 0.5, 0.2343], ["C", 0.0, 0.8333, 0.2343], ["C", 0.0, 0.3333, 0.2343], ["H", 0.1667, 0.6667, 0.2578], ["H", 0.3333, 0.0, 0.2578], ["H", 0.1667, 0.1667, 0.2578], ["H", 0.3333, 0.5, 0.2578], ["H", 0.5, 0.8333, 0.2578], ["H", 0.5, 0.3333, 0.2578], ["H", 0.6667, 0.6667, 0.2578], ["H", 0.8333, 0.0, 0.2578], ["H", 0.6667, 0.1667, 0.2578], ["H", 0.8333, 0.5, 0.2578], ["H", 0.0, 0.8333, 0.2578], ["H", 0.0, 0.3333, 0.2578], ["Tm", 0.502, 0.8302, 0.6644], ["O", 0.6575, 0.6972, 0.7583], ["O", 0.3291, 0.1755, 0.6955], ["O", 0.9644, 0.9061, 0.7682], ["Tm", 0.0774, 0.9605, 0.8645], ["La", 0.626, 0.4705, 0.6681], ["O", 0.0676, 0.2159, 0.6981], ["O", 0.2466, 0.5383, 0.8529], ["La", 0.9877, 0.7688, 0.931], ["La", 0.1513, 0.7117, 0.673], ["O", 0.502, 0.5137, 0.9646], ["Tm", 0.7876, 0.7939, 0.7963], ["La", 0.8711, 0.3038, 0.6714], ["O", 0.3594, 0.6049, 0.7605], ["O", 0.6614, 0.8269, 0.6357], ["O", 0.5329, 0.0038, 0.9665], ["O", 0.5539, 0.9646, 0.7555], ["O", 0.0274, 0.5026, 0.7044], ["Tm", 0.6161, 0.2318, 0.8606], ["O", 0.8757, 0.8019, 0.8389], ["La", 0.7915, 0.3918, 0.7924], ["Tm", 0.4751, 0.4804, 0.7671], ["O", 0.8167, 0.6605, 0.9646], ["O", 0.9646, 0.3018, 0.9091], ["La", 0.5618, 0.4103, 0.9277], ["La", 0.3659, 0.1996, 0.8074], ["O", 0.6586, 0.8719, 0.8153], ["Tm", 0.8103, 0.6109, 0.8669], ["O", 0.659, 0.3131, 0.6361], ["O", 0.3139, 0.7381, 0.9078], ["O", 0.7575, 0.1444, 0.8556], ["O", 0.0159, 0.0177, 0.6363], ["Tm", 0.8092, 0.3387, 0.9336], ["O", 0.7109, 0.6452, 0.7017], ["O", 0.6231, 0.917, 0.9055], ["La", 0.9944, 0.3207, 0.8547], ["O", 0.3354, 0.4206, 0.9079], ["Tm", 0.1822, 0.1947, 0.6603], ["La", 0.4846, 0.1151, 0.7305], ["La", 0.8408, 0.8636, 0.6703], ["O", 0.1725, 0.8563, 0.6363], ["O", 0.8062, 0.5191, 0.91], ["La", 0.1246, 0.8211, 0.7896], ["O", 0.0355, 0.1331, 0.8555], ["O", 0.0288, 0.4313, 0.8042], ["O", 0.6146, 0.621, 0.8811], ["La", 0.1336, 0.0861, 0.732], ["O", 0.4091, 0.466, 0.812], ["O", 0.6391, 0.2566, 0.6935], ["O", 0.2661, 0.3091, 0.7558], ["O", 0.4493, 0.2934, 0.8567], ["Tm", 0.4128, 0.4697, 0.8617], ["Tm", 0.2588, 0.55, 0.803], ["O", 0.0065, 0.0017, 0.9629], ["O", 0.9233, 0.925, 0.9026], ["La", 0.821, 0.0292, 0.9358], ["O", 0.5521, 0.1448, 0.8161], ["O", 0.2243, 0.0131, 0.9021], ["O", 0.338, 0.6645, 0.965], ["O", 0.1621, 0.3451, 0.6365], ["O", 0.3781, 0.6636, 0.6994], ["La", 0.1815, 0.1772, 0.9275], ["Tm", 0.4588, 0.1188, 0.6622], ["O", 0.4889, 0.4973, 0.636], ["O", 0.3469, 0.1767, 0.9613], ["O", 0.9923, 0.5051, 0.963], ["La", 0.7547, 0.9313, 0.8627], ["O", 0.5081, 0.9941, 0.6345], ["O", 0.1632, 0.3323, 0.9639], ["O", 0.6013, 0.2156, 0.9086], ["La", 0.164, 0.5055, 0.9307], ["La", 0.5091, 0.6969, 0.928], ["O", 0.2862, 0.0251, 0.7665], ["O", 0.6635, 0.3399, 0.9655], ["O", 0.0372, 0.7316, 0.8767], ["O", 0.3976, 0.9371, 0.6913], ["O", 0.7835, 0.4304, 0.8426], ["Tm", 0.5233, 0.9455, 0.7998], ["O", 0.3113, 0.7698, 0.8099], ["O", 0.8737, 0.6266, 0.78], ["O", 0.8295, 0.1523, 0.6356], ["Tm", 0.8526, 0.711, 0.7362], ["O", 0.0177, 0.8487, 0.7075], ["O", 0.8347, 0.2012, 0.9664], ["Tm", 0.5419, 0.7849, 0.7316], ["O", 0.5651, 0.3385, 0.7706], ["O", 0.8186, 0.6644, 0.6384], ["La", 0.404, 0.986, 0.9286], ["O", 0.6697, 0.8327, 0.9649], ["O", 0.2152, 0.9604, 0.8307], ["La", 0.2015, 0.4572, 0.7204], ["O", 0.9941, 0.5053, 0.6385], ["O", 0.1845, 0.8447, 0.963], ["O", 0.322, 0.6823, 0.6373], ["O", 0.6777, 0.905, 0.6967], ["La", 0.2523, 0.7622, 0.8619], ["O", 0.3408, 0.1787, 0.6341]]}, "structure_after_r2scan": {"lattice_angstrom": [[9.228, 5.328, 0.0], [-9.228, 5.328, 0.0], [0.0, 0.0, 45.67]], "sites_fractional": [["Si", 0.9967, 0.4991, 0.6013], ["Si", 0.1695, 0.8414, 0.6007], ["Si", 0.9989, 0.0005, 0.5998], ["Si", 0.1665, 0.3394, 0.6002], ["Si", 0.3269, 0.6668, 0.6009], ["Si", 0.3348, 0.1746, 0.5989], ["Si", 0.4989, 0.5059, 0.5996], ["Si", 0.6652, 0.8318, 0.5993], ["Si", 0.5049, 0.9987, 0.5996], ["Si", 0.6668, 0.3328, 0.5997], ["Si", 0.8322, 0.6647, 0.6009], ["Si", 0.8349, 0.1653, 0.5996], ["C", 0.1626, 0.6692, 0.5873], ["C", 0.3378, 0.0057, 0.587], ["C", 0.1655, 0.1692, 0.5865], ["C", 0.3319, 0.5035, 0.5862], ["C", 0.4976, 0.8307, 0.5861], ["C", 0.5018, 0.3381, 0.5863], ["C", 0.6682, 0.6677, 0.586], ["C", 0.8328, 0.9989, 0.586], ["C", 0.668, 0.1668, 0.5862], ["C", 0.8325, 0.4996, 0.5867], ["C", 0.9999, 0.8342, 0.5871], ["C", 0.9993, 0.3354, 0.5864], ["Si", 0.1654, 0.6668, 0.5455], ["Si", 0.3343, 0.0009, 0.5452], ["Si", 0.1662, 0.1671, 0.545], ["Si", 0.3329, 0.5009, 0.5451], ["Si", 0.4993, 0.8323, 0.545], ["Si", 0.5006, 0.3344, 0.5449], ["Si", 0.667, 0.6667, 0.545], ["Si", 0.8332, 0.9996, 0.5449], ["Si", 0.667, 0.1666, 0.5449], ["Si", 0.8333, 0.4999, 0.5452], ["Si", 0.9997, 0.833, 0.5453], ["Si", 0.9999, 0.334, 0.5452], ["C", 0.1667, 0.5, 0.5312], ["C", 0.3333, 0.8333, 0.5312], ["C", 0.1667, 1.0, 0.5312], ["C", 0.3333, 0.3333, 0.5312], ["C", 0.5, 0.6667, 0.5312], ["C", 0.5, 0.1667, 0.5312], ["C", 0.6667, 0.5, 0.5312], ["C", 0.8333, 0.8333, 0.5312], ["C", 0.6667, 1.0, 0.5312], ["C", 0.8333, 0.3333, 0.5312], ["C", 0.0, 0.6667, 0.5312], ["C", 0.0, 0.1667, 0.5312], ["Si", 0.1667, 0.5, 0.4898], ["Si", 0.3333, 0.8333, 0.4898], ["Si", 0.1667, 1.0, 0.4898], ["Si", 0.3333, 0.3333, 0.4898], ["Si", 0.5, 0.6667, 0.4898], ["Si", 0.5, 0.1667, 0.4898], ["Si", 0.6667, 0.5, 0.4898], ["Si", 0.8333, 0.8333, 0.4898], ["Si", 0.6667, 1.0, 0.4898], ["Si", 0.8333, 0.3333, 0.4898], ["Si", 0.0, 0.6667, 0.4898], ["Si", 0.0, 0.1667, 0.4898], ["C", 0.1667, 0.6667, 0.476], ["C", 0.3333, 0.0, 0.476], ["C", 0.1667, 0.1667, 0.476], ["C", 0.3333, 0.5, 0.476], ["C", 0.5, 0.8333, 0.476], ["C", 0.5, 0.3333, 0.476], ["C", 0.6667, 0.6667, 0.476], ["C", 0.8333, 0.0, 0.476], ["C", 0.6667, 0.1667, 0.476], ["C", 0.8333, 0.5, 0.476], ["C", 0.0, 0.8333, 0.476], ["C", 0.0, 0.3333, 0.476], ["Si", 0.1667, 0.6667, 0.4346], ["Si", 0.3333, 0.0, 0.4346], ["Si", 0.1667, 0.1667, 0.4346], ["Si", 0.3333, 0.5, 0.4346], ["Si", 0.5, 0.8333, 0.4346], ["Si", 0.5, 0.3333, 0.4346], ["Si", 0.6667, 0.6667, 0.4346], ["Si", 0.8333, 0.0, 0.4346], ["Si", 0.6667, 0.1667, 0.4346], ["Si", 0.8333, 0.5, 0.4346], ["Si", 0.0, 0.8333, 0.4346], ["Si", 0.0, 0.3333, 0.4346], ["C", 1.0, 0.5, 0.421], ["C", 0.1667, 0.8333, 0.421], ["C", 0.0, 0.0, 0.421], ["C", 0.1667, 0.3333, 0.421], ["C", 0.3333, 0.6667, 0.421], ["C", 0.3333, 0.1667, 0.421], ["C", 0.5, 0.5, 0.421], ["C", 0.6667, 0.8333, 0.421], ["C", 0.5, 1.0, 0.421], ["C", 0.6667, 0.3333, 0.421], ["C", 0.8333, 0.6667, 0.421], ["C", 0.8333, 0.1667, 0.421], ["Si", 1.0, 0.5, 0.3795], ["Si", 0.1667, 0.8333, 0.3795], ["Si", 0.0, 0.0, 0.3795], ["Si", 0.1667, 0.3333, 0.3795], ["Si", 0.3333, 0.6667, 0.3795], ["Si", 0.3333, 0.1667, 0.3795], ["Si", 0.5, 0.5, 0.3795], ["Si", 0.6667, 0.8333, 0.3795], ["Si", 0.5, 1.0, 0.3795], ["Si", 0.6667, 0.3333, 0.3795], ["Si", 0.8333, 0.6667, 0.3795], ["Si", 0.8333, 0.1667, 0.3795], ["C", 0.1667, 0.6667, 0.3657], ["C", 0.3333, 0.0, 0.3657], ["C", 0.1667, 0.1667, 0.3657], ["C", 0.3333, 0.5, 0.3657], ["C", 0.5, 0.8333, 0.3657], ["C", 0.5, 0.3333, 0.3657], ["C", 0.6667, 0.6667, 0.3657], ["C", 0.8333, 0.0, 0.3657], ["C", 0.6667, 0.1667, 0.3657], ["C", 0.8333, 0.5, 0.3657], ["C", 0.0, 0.8333, 0.3657], ["C", 0.0, 0.3333, 0.3657], ["H", 0.1667, 0.6667, 0.3423], ["H", 0.3333, 0.0, 0.3423], ["H", 0.1667, 0.1667, 0.3423], ["H", 0.3333, 0.5, 0.3423], ["H", 0.5, 0.8333, 0.3423], ["H", 0.5, 0.3333, 0.3423], ["H", 0.6667, 0.6667, 0.3423], ["H", 0.8333, 0.0, 0.3423], ["H", 0.6667, 0.1667, 0.3423], ["H", 0.8333, 0.5, 0.3423], ["H", 0.0, 0.8333, 0.3423], ["H", 0.0, 0.3333, 0.3423], ["Si", 0.9969, 0.4995, 0.999], ["Si", 0.1681, 0.8325, 0.999], ["Si", 0.9973, 0.9961, 0.9992], ["Si", 0.1655, 0.329, 0.9999], ["Si", 0.3332, 0.6648, 0.9998], ["Si", 0.3345, 0.1645, 0.9985], ["Si", 0.4991, 0.4983, 0.0002], ["Si", 0.6638, 0.8293, 0.0006], ["Si", 0.5051, 0.9998, 0.0011], ["Si", 0.6643, 0.3318, 0.0015], ["Si", 0.8282, 0.6634, 0.0004], ["Si", 0.8326, 0.17, 0.0013], ["C", 0.1655, 0.665, 0.0127], ["C", 0.3347, 0.9992, 0.0128], ["C", 0.166, 0.1624, 0.0127], ["C", 0.3318, 0.4974, 0.0134], ["C", 0.4989, 0.8303, 0.0142], ["C", 0.4972, 0.3311, 0.0137], ["C", 0.6642, 0.6647, 0.0144], ["C", 0.8322, 0.9996, 0.0129], ["C", 0.667, 0.1674, 0.0151], ["C", 0.8324, 0.4989, 0.0139], ["C", 0.9995, 0.8313, 0.0129], ["C", 0.0014, 0.335, 0.0135], ["Si", 0.1662, 0.6661, 0.0546], ["Si", 0.3333, 1.0, 0.0547], ["Si", 0.1667, 0.1656, 0.0547], ["Si", 0.333, 0.4995, 0.0549], ["Si", 0.4996, 0.8323, 0.0553], ["Si", 0.4989, 0.3326, 0.0551], ["Si", 0.6659, 0.6661, 0.0553], ["Si", 0.8331, 0.9998, 0.0549], ["Si", 0.6667, 0.1668, 0.0558], ["Si", 0.8336, 0.4999, 0.0552], ["Si", 0.0001, 0.8331, 0.0547], ["Si", 0.0005, 0.3342, 0.055], ["C", 0.1667, 0.5, 0.0688], ["C", 0.3333, 0.8333, 0.0688], ["C", 0.1667, 1.0, 0.0688], ["C", 0.3333, 0.3333, 0.0688], ["C", 0.5, 0.6667, 0.0688], ["C", 0.5, 0.1667, 0.0688], ["C", 0.6667, 0.5, 0.0688], ["C", 0.8333, 0.8333, 0.0688], ["C", 0.6667, 1.0, 0.0688], ["C", 0.8333, 0.3333, 0.0688], ["C", 0.0, 0.6667, 0.0688], ["C", 0.0, 0.1667, 0.0688], ["Si", 0.1667, 0.5, 0.1103], ["Si", 0.3333, 0.8333, 0.1103], ["Si", 0.1667, 1.0, 0.1103], ["Si", 0.3333, 0.3333, 0.1103], ["Si", 0.5, 0.6667, 0.1103], ["Si", 0.5, 0.1667, 0.1103], ["Si", 0.6667, 0.5, 0.1103], ["Si", 0.8333, 0.8333, 0.1103], ["Si", 0.6667, 1.0, 0.1103], ["Si", 0.8333, 0.3333, 0.1103], ["Si", 0.0, 0.6667, 0.1103], ["Si", 0.0, 0.1667, 0.1103], ["C", 0.1667, 0.6667, 0.1241], ["C", 0.3333, 0.0, 0.1241], ["C", 0.1667, 0.1667, 0.1241], ["C", 0.3333, 0.5, 0.1241], ["C", 0.5, 0.8333, 0.1241], ["C", 0.5, 0.3333, 0.1241], ["C", 0.6667, 0.6667, 0.1241], ["C", 0.8333, 0.0, 0.1241], ["C", 0.6667, 0.1667, 0.1241], ["C", 0.8333, 0.5, 0.1241], ["C", 0.0, 0.8333, 0.1241], ["C", 0.0, 0.3333, 0.1241], ["Si", 0.1667, 0.6667, 0.1654], ["Si", 0.3333, 0.0, 0.1654], ["Si", 0.1667, 0.1667, 0.1654], ["Si", 0.3333, 0.5, 0.1654], ["Si", 0.5, 0.8333, 0.1654], ["Si", 0.5, 0.3333, 0.1654], ["Si", 0.6667, 0.6667, 0.1654], ["Si", 0.8333, 0.0, 0.1654], ["Si", 0.6667, 0.1667, 0.1654], ["Si", 0.8333, 0.5, 0.1654], ["Si", 0.0, 0.8333, 0.1654], ["Si", 0.0, 0.3333, 0.1654], ["C", 1.0, 0.5, 0.1791], ["C", 0.1667, 0.8333, 0.1791], ["C", 0.0, 0.0, 0.1791], ["C", 0.1667, 0.3333, 0.1791], ["C", 0.3333, 0.6667, 0.1791], ["C", 0.3333, 0.1667, 0.1791], ["C", 0.5, 0.5, 0.1791], ["C", 0.6667, 0.8333, 0.1791], ["C", 0.5, 1.0, 0.1791], ["C", 0.6667, 0.3333, 0.1791], ["C", 0.8333, 0.6667, 0.1791], ["C", 0.8333, 0.1667, 0.1791], ["Si", 1.0, 0.5, 0.2205], ["Si", 0.1667, 0.8333, 0.2205], ["Si", 0.0, 0.0, 0.2205], ["Si", 0.1667, 0.3333, 0.2205], ["Si", 0.3333, 0.6667, 0.2205], ["Si", 0.3333, 0.1667, 0.2205], ["Si", 0.5, 0.5, 0.2205], ["Si", 0.6667, 0.8333, 0.2205], ["Si", 0.5, 1.0, 0.2205], ["Si", 0.6667, 0.3333, 0.2205], ["Si", 0.8333, 0.6667, 0.2205], ["Si", 0.8333, 0.1667, 0.2205], ["C", 0.1667, 0.6667, 0.2343], ["C", 0.3333, 0.0, 0.2343], ["C", 0.1667, 0.1667, 0.2343], ["C", 0.3333, 0.5, 0.2343], ["C", 0.5, 0.8333, 0.2343], ["C", 0.5, 0.3333, 0.2343], ["C", 0.6667, 0.6667, 0.2343], ["C", 0.8333, 0.0, 0.2343], ["C", 0.6667, 0.1667, 0.2343], ["C", 0.8333, 0.5, 0.2343], ["C", 0.0, 0.8333, 0.2343], ["C", 0.0, 0.3333, 0.2343], ["H", 0.1667, 0.6667, 0.2578], ["H", 0.3333, 0.0, 0.2578], ["H", 0.1667, 0.1667, 0.2578], ["H", 0.3333, 0.5, 0.2578], ["H", 0.5, 0.8333, 0.2578], ["H", 0.5, 0.3333, 0.2578], ["H", 0.6667, 0.6667, 0.2578], ["H", 0.8333, 0.0, 0.2578], ["H", 0.6667, 0.1667, 0.2578], ["H", 0.8333, 0.5, 0.2578], ["H", 0.0, 0.8333, 0.2578], ["H", 0.0, 0.3333, 0.2578], ["Tm", 0.4885, 0.8006, 0.6642], ["O", 0.649, 0.6387, 0.7555], ["O", 0.2931, 0.14, 0.6951], ["O", 0.9623, 0.8701, 0.7683], ["Tm", 0.0585, 0.9225, 0.8637], ["La", 0.557, 0.4128, 0.6682], ["O", 0.053, 0.2107, 0.7], ["O", 0.2265, 0.4907, 0.8509], ["La", 0.9733, 0.7403, 0.9306], ["La", 0.116, 0.6876, 0.6706], ["O", 0.5001, 0.4971, 0.9641], ["Tm", 0.7791, 0.7413, 0.793], ["La", 0.8251, 0.288, 0.6688], ["O", 0.3553, 0.5775, 0.7614], ["O", 0.6603, 0.8269, 0.6351], ["O", 0.5259, 0.0031, 0.966], ["O", 0.5406, 0.9218, 0.7541], ["O", 0.9866, 0.5182, 0.7124], ["Tm", 0.6124, 0.1794, 0.8622], ["O", 0.8533, 0.7577, 0.839], ["La", 0.7788, 0.3472, 0.7932], ["Tm", 0.4569, 0.4312, 0.7657], ["O", 0.8156, 0.658, 0.9651], ["O", 0.9524, 0.2796, 0.9076], ["La", 0.5283, 0.3549, 0.9284], ["La", 0.356, 0.1516, 0.8101], ["O", 0.6389, 0.8133, 0.8121], ["Tm", 0.7843, 0.5592, 0.8664], ["O", 0.6647, 0.3245, 0.636], ["O", 0.2947, 0.696, 0.9049], ["O", 0.7495, 0.0836, 0.8554], ["O", 0.0014, 0.0024, 0.6363], ["Tm", 0.8013, 0.3228, 0.9341], ["O", 0.7067, 0.5901, 0.6988], ["O", 0.595, 0.8775, 0.9049], ["La", 0.9819, 0.2672, 0.8538], ["O", 0.3185, 0.3802, 0.9081], ["Tm", 0.1529, 0.1824, 0.6605], ["La", 0.4626, 0.0654, 0.7295], ["La", 0.8255, 0.8216, 0.6688], ["O", 0.1856, 0.8672, 0.6369], ["O", 0.7754, 0.4902, 0.9107], ["La", 0.1157, 0.782, 0.7862], ["O", 0.0919, 0.1337, 0.8538], ["O", 0.0076, 0.3711, 0.8015], ["O", 0.5874, 0.5859, 0.8778], ["La", 0.1102, 0.0591, 0.732], ["O", 0.3911, 0.4108, 0.8111], ["O", 0.5889, 0.2014, 0.6906], ["O", 0.237, 0.2864, 0.7545], ["O", 0.4624, 0.2637, 0.8578], ["Tm", 0.3843, 0.4134, 0.8614], ["Tm", 0.2389, 0.4922, 0.8018], ["O", 0.9911, 0.9907, 0.9625], ["O", 0.8999, 0.8993, 0.8998], ["La", 0.7985, 0.0105, 0.933], ["O", 0.5316, 0.0838, 0.8185], ["O", 0.2045, 0.9729, 0.9024], ["O", 0.3354, 0.6619, 0.9636], ["O", 0.1664, 0.3446, 0.6357], ["O", 0.3726, 0.6091, 0.6996], ["La", 0.16, 0.1384, 0.9278], ["Tm", 0.3869, 0.0511, 0.6607], ["O", 0.4975, 0.5155, 0.6352], ["O", 0.3387, 0.165, 0.9615], ["O", 0.9881, 0.4968, 0.9619], ["La", 0.7071, 0.8503, 0.8617], ["O", 0.5116, 0.9887, 0.6357], ["O", 0.162, 0.3187, 0.9639], ["O", 0.5951, 0.1753, 0.9099], ["La", 0.156, 0.4752, 0.9309], ["La", 0.5033, 0.662, 0.929], ["O", 0.2736, 0.9934, 0.7657], ["O", 0.66, 0.3298, 0.9658], ["O", 0.0107, 0.6872, 0.877], ["O", 0.3576, 0.8819, 0.691], ["O", 0.7815, 0.3788, 0.8446], ["Tm", 0.503, 0.8884, 0.7981], ["O", 0.288, 0.7158, 0.8086], ["O", 0.8626, 0.5822, 0.7812], ["O", 0.838, 0.1584, 0.6352], ["Tm", 0.8596, 0.6407, 0.7302], ["O", 0.0047, 0.8204, 0.7055], ["O", 0.8328, 0.1859, 0.9655], ["Tm", 0.5378, 0.7378, 0.7315], ["O", 0.5457, 0.2872, 0.7715], ["O", 0.8315, 0.66, 0.6369], ["La", 0.3843, 0.9341, 0.9289], ["O", 0.6606, 0.8228, 0.9643], ["O", 0.1932, 0.9078, 0.8299], ["La", 0.1723, 0.4394, 0.7227], ["O", 0.9874, 0.4932, 0.6379], ["O", 0.1736, 0.8344, 0.9627], ["O", 0.3114, 0.6715, 0.6366], ["O", 0.6627, 0.8624, 0.6964], ["La", 0.2196, 0.7094, 0.8598], ["O", 0.3368, 0.1899, 0.6354]]}, "definitions": "The barrier for holes is the channel's valence edge less the insulator's, and that for electrons is the insulator's conduction edge less the channel's. By our own rule, the glass's valence edge passes over one filled level for every 20 anions, which in oxides usually puts it 0.2 to 0.7 eV under the highest, and with nitrogen can put it further. Its conduction edge passes over up to as many empty levels that are spread over fewer than ten atoms.", "run_times": ["r²SCAN and HSE06 on the channel's crystal in our DFT code (8 atoms): 8 s on 16 vCPUs (Intel Xeon).", "melt, quench and vibrations of the glass with PET-MAD, 6 runs (95 atoms): 952 to 1,703 s each on 4 vCPUs (AMD EPYC, Intel Xeon).", "r²SCAN relaxation of the glass in our DFT code, 6 runs (95 atoms): 260 to 1,126 s each on 16 vCPUs (Intel Xeon).", "levels of the glass in our DFT code, once with HSE06 and twice with dielectric-dependent PBE0, 6 runs (95 atoms): 362 to 819 s each on 16 vCPUs (Intel Xeon).", "melt and quench of the insulator on the channel with PET-MAD, 10 runs (265 atoms): 527 to 1,507 s each on 16 vCPUs (AMD EPYC, Intel Xeon).", "r²SCAN relaxation of the stack in our DFT code, 10 runs (361 atoms): 283 to 789 s each on 16 vCPUs (Intel Xeon)."]}